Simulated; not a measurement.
{"formula": "BaSr(SO4)2", "space_group": "P-3m1", "property": "effective masses", "method": {"name": "r²SCAN without spin–orbit coupling or phonons, as the bare bands' conductivity masses, averaged over each edge's carriers at 300 K", "program": "The DFT code and BoltzTraP2 26.3.1", "known_error": "We have no test on bands as narrow as its holes', whose masses depend strongly on the functional, and whose real carriers often hop as small polarons, while in our tests the electrons' masses of 12 semiconductors were 8% off HSE06's."}, "notes": ["A carrier's mass is the harmonic mean over directions.", "The distance to the next band is the least at one k-point, among the states within 0.1 eV of the edge.", "Values are capped at 50 mₑ. A heavier mass is only rough, and the interpolation's noise can make it far too light.", "The remaining notes are on the crystal's structure and ground state.", "The gap in r²SCAN is typically 20 to 30% too narrow, by our tests."], "values": {"electron_mass_mₑ": 0.7, "electron_masses_by_direction_mₑ": {"in the ab plane": 0.68, "along c": 0.75}, "electron_density_of_states_mass_mₑ": 0.69, "effective_density_of_conduction_states_at_300_K_per_cm3": 1.4e+19, "conduction_bottom_at": "Γ", "distance_to_the_next_conduction_band_eV": 1.3, "hole_mass_mₑ": 3.2, "hole_masses_by_direction_mₑ": {"in the ab plane": 2.1, "along c": "over 50"}, "hole_density_of_states_mass_mₑ": 5.6, "effective_density_of_valence_states_at_300_K_per_cm3": 3.3e+20, "valence_top_at": "Γ", "distance_to_the_next_valence_band_eV": 0.01}, "structure": {"cell": {"a": 5.41, "c": 8.032}, "sites": [["Ba", "1a", 0, 0, 0], ["Sr", "1b", 0, 0, 0.5], ["S", "2d", "1/3", "2/3", 0.2185], ["O", "2d", "1/3", "2/3", 0.035], ["O", "6i", 0.1845, 0.8155, 0.2806]], "relaxed_in": "r²SCAN", "starting_structure": "a calculated one from the Alexandria database"}, "ground_state": {"method": "r²SCAN", "program": "dft", "energy_above_hull_meV_per_atom": 62, "magnetic_order": "none"}, "notes_on_the_results": {"notes": ["Holes, whose edge lies at Γ: 2.15 mₑ in the ab plane and 170 along c, with a harmonic mean of 3.21. Their density-of-states mass, with all bands and valleys, is 5.56 mₑ. At the edge's own wavevector, the next band lies 0.03 eV lower. Among the states within 0.1 eV of the edge, that vertical distance falls to about 0.01 eV."]}, "run_times": {"this_property": ["r²SCAN single point with band energies, 2 runs (12 atoms, 75 k-points): 11 s (bands at 38 k-points) and 14 s (bands at 53 k-points) on 4 vCPUs (AMD EPYC).", "r²SCAN single point with band energies, 3 runs (12 atoms, 75 k-points): from 7 s (bands at 127 k-points) to 12 s (bands at 320 k-points) on 16 vCPUs (AMD EPYC), summing to 28 s.", "BoltzTraP2, band interpolation and Boltzmann transport (12 atoms, 7 bands, 194 irreducible k-points): 7 s on 4 vCPUs (Intel Xeon).", "Together these used 9.6 vCPU-minutes."]}}